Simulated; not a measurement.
{"material": "α-In₂Se₃-type In₂S₃ (fourfold side down) on α-In₂Se₃-type In₂S₃ (fourfold side up), antiparallel, under a vertical pressure of 2 GPa", "series": ["α-In₂Se₃-type In₂S₃ (fourfold side down) on α-In₂Se₃-type In₂S₃ (fourfold side up), antiparallel: the vertical pressure changes"], "method": "Plane-wave PAW DFT in VASP, with static nuclei and a dipole correction, for a free-standing stack. It's relaxed in r²SCAN+rVV10 at 380 eV and 12×12 k-points, and again in each of rev-vdW-DF2, optB86b-vdW and LDA, on that method's own lattice. The lattice is the lone layer's. HSE06-D3(BJ) gives single points on the r²SCAN+rVV10 structures, at 350 eV and 6×6 k-points. Levels are generalised Kohn–Sham ones, on the mesh and the lines of symmetry, or for HSE06 on its mesh and at the main method's edges and valleys. Spin–orbit coupling is left out unless it's named, and starts with spin were tried in r²SCAN+rVV10. Each layer's type of structure is assumed, and it may never have been made in that form. The whole upper layer is shifted along the cell's long diagonal, and at each shift only its mean place in the plane is held. Each stacking keeps its symmetry, which in the hollows is threefold. Barriers and stresses are read from a Fourier series through those energies and slopes. The pressure is a constant force on the outermost atoms, whose work the energies include. Real bilayers switch by moving their walls, so the barrier gives no coercive field. The FFT grids are set by hand, so that compared runs share them, and VASP warns wherever one is under its accurate size.", "definitions": "In the eclipsed stacking the facing anions lie over each other, and the hollow ones are a third and two thirds of the cell's long diagonal from it. A stacking's letters are its planes' sites from the bottom, with capitals for the anions and a space between layers. Two layers are parallel if the sites run the same way from the first plane of each to its second. The binding energy is against the layers alone on the same lattice, per area of one interface, and a spacing is between the facing planes of atoms. The potential's step is the electrostatic potential in the vacuum above less that below, and so is positive where the dipole points up. An electron's vacuum level is that much higher below than above. The polarisation is the dipole per area, which is ε₀ times the step. The moved electrons are those that cross the middle of a gap as the layers are put together.", "known_errors": ["Against measurements, r²SCAN+rVV10's mean absolute error, as a share of their mean, is 16% for the steps of BN's and four dichalcogenides' parallel stacks of 2 to 6 layers (chiefly Wang et al., arXiv:2108.07659, and Cao et al., arXiv:2407.20303; 14 values, mostly too low; 18% in changes between like cases, with 13 of 16 the right way; mark met); 2.8% for a BN bilayer's steps up to 1.7 GPa (arXiv:2609.30491; 5 values, mostly too high; 13% in changes between like cases, with 10 of 10 the right way; mark met); 6% for the splittings at K between the layers of WSe₂ (2 values; 36% in changes between like cases, with 1 of 1 the right way; mark met); 7% for bilayers' shear modes (10 values, mostly too low; 29% in changes between like cases, with 4 of 4 the right way; mark met); 6% for their breathing modes (7 values, mostly too low; 48% in changes between like cases, with 5 of 5 the right way; mark met); 51% for a shear wall's width in WS₂ (Weston et al., arXiv:1911.12664, who don't define it; 1 value, too high; mark missed); 0.3% for hexagonal layers' lattice constants, against their bulk crystals' (11 values, mostly too high; 2.2% in changes between like cases, with 53 of 53 the right way; mark met); 1.6% for the distances between layers' middles, against their bulk crystals' (13 values, mostly too high; 3.4% in changes between like cases, with 67 of 67 the right way; mark met). The marks are our own, and were set beforehand.", "Barriers and binding energies weren't checked against measurements. In an early sample of these bilayers, the bridge's energy differs from the RPA's by 6% (40 cases, and 30% at worst) in r²SCAN+rVV10, and by 77% (40 cases, mostly above, and 124% at worst) in HSE06-D3(BJ). Neither the RPA nor HSE06-D3(BJ) has its own spacings, on which that energy depends steeply.", "The LDA has no long-range dispersion. Its binding energies in an early sample of bilayers differ from r²SCAN+rVV10's by 34% (144 cases, mostly below, and 50% at worst).", "In an early sample, Quantum ESPRESSO differs from VASP by 7% (47 cases, mostly below, and at worst −9.9 against +1.9 mV) in the step, and 11% (56 cases, mostly below, and 18% at worst) in the bridge's energy. Each such percentage is the sum of the differences' sizes over the sum of the values'. A later case can differ by more than the sample's worst.", "A Janus layer's own step differs between the codes through Quantum ESPRESSO's potentials, which were made for PBE. In one MoSSe layer its step is 11% under VASP's with PseudoDojo's and 5% over with SG15's, while harder potentials move VASP's by under 2%.", "Band edges and gaps weren't checked against measurements. These methods' gaps, HSE06's included, are usually under a free layer's quasiparticle gap.", "Sliding needn't be the easiest way out of a hollow, since a layer of this type can also change into its β form. "], "doubts": ["Some of these results are doubtful; see the notes after them."], "layers_from_the_bottom": [{"layer": "α-In₂Se₃-type In₂S₃ (fourfold side up)", "structure": "of α-In₂Se₃'s type", "r²SCAN+rVV10": {"own_lattice_constant_A": 3.868, "strain_percent": 0.0, "size_of_its_own_step_V": 1.64}}, {"layer": "α-In₂Se₃-type In₂S₃ (fourfold side down)", "structure": "of α-In₂Se₃'s type", "r²SCAN+rVV10": {"own_lattice_constant_A": 3.868, "strain_percent": 0.0, "size_of_its_own_step_V": 1.64}}], "symmetry": "The two hollow stackings are each other's mirror images, with the same energy and opposite dipoles. So only the first is listed, and the bridge and the eclipsed stacking have no vertical dipole.", "lattice_constant_A": {"r²SCAN+rVV10": 3.868, "rev-vdW-DF2": 3.891, "optB86b-vdW": 3.882, "LDA": 3.824}, "stackings": {"first hollow": {"sites": "AcBbA BcCaB", "spacing_A": {"r²SCAN+rVV10": 2.759, "rev-vdW-DF2": 2.681, "optB86b-vdW": 2.681, "LDA": 2.581}, "potential's_step_mV": {"r²SCAN+rVV10": 27.2, "rev-vdW-DF2": 16.0, "optB86b-vdW": 15.6, "LDA": 12.0, "HSE06-D3(BJ)": 32.4}, "upward_force_left_on_the_upper_layer_eV_per_A_per_cell": {"HSE06-D3(BJ)": -0.098}, "electrons_moved_up_1e12_per_cm2": {"r²SCAN+rVV10": [-0.01]}, "rise_of_the_mean_potential_at_the_atoms_between_the_layers_mV": {"r²SCAN+rVV10": 27.2, "rev-vdW-DF2": 16.4, "rev-vdW-DF2 with spin–orbit coupling": 16.2, "optB86b-vdW": 16.3, "LDA": 11.4, "HSE06": 32.8}, "shear_mode_of_rigid_layers_per_cm": {"r²SCAN+rVV10": 20.9, "rev-vdW-DF2": 21.2, "optB86b-vdW": 21.3, "LDA": 22.3}, "breathing_mode_of_rigid_layers_per_cm": {"r²SCAN+rVV10": 36.7, "rev-vdW-DF2": 36.6, "optB86b-vdW": 36.7, "LDA": 38.0}, "gap_eV": {"r²SCAN+rVV10": 1.395, "rev-vdW-DF2": 0.908, "rev-vdW-DF2 with spin–orbit coupling": 0.907, "optB86b-vdW": 0.945, "LDA": 0.939, "HSE06": 1.85}, "valence_and_conduction_edges_against_the_vacuum_above_eV": {"r²SCAN+rVV10": [-7.41, -6.015], "rev-vdW-DF2": [-7.204, -6.296], "rev-vdW-DF2 with spin–orbit coupling": [-7.201, -6.294], "optB86b-vdW": [-7.171, -6.227], "LDA": [-7.185, -6.247], "HSE06": [-7.741, -5.891]}, "their_places": {"r²SCAN+rVV10": ["0.29 of the way from Γ to M, with 100% and 0% on the layers from the bottom", "Γ, with 46% and 54% on the layers from the bottom"], "rev-vdW-DF2 with spin–orbit coupling": ["0.29 of the way from Γ to M, with 98% and 2% on the layers from the bottom", "Γ, with 46% and 54% on the layers from the bottom"], "HSE06": ["0.29 of the way from Γ to M, with 100% and 0% on the layers from the bottom", "Γ, with 46% and 54% on the layers from the bottom"]}}, "bridge": {"sites": "midway between the hollows", "energy_over_the_first_hollow_meV_per_cell": {"r²SCAN+rVV10": 41.44, "LDA": 43.64, "HSE06-D3(BJ)": 49.25}, "spacing_A": {"r²SCAN+rVV10": 2.878, "LDA": 2.716}, "upward_force_left_on_the_upper_layer_eV_per_A_per_cell": {"HSE06-D3(BJ)": -0.093}}, "eclipsed": {"sites": "AcBbA AbBcA", "energy_over_the_first_hollow_meV_per_cell": {"r²SCAN+rVV10": 207.07, "optB86b-vdW": 211.47, "LDA": 202.01, "HSE06-D3(BJ)": 246.08}, "spacing_A": {"r²SCAN+rVV10": 3.458, "rev-vdW-DF2": 3.4, "optB86b-vdW": 3.396, "LDA": 3.339}, "upward_force_left_on_the_upper_layer_eV_per_A_per_cell": {"HSE06-D3(BJ)": -0.091}}}, "sliding_between_the_hollows": {"change_in_the_step_from_the_first_to_the_second_mV": {"r²SCAN+rVV10": -54.4, "rev-vdW-DF2": -32.0, "optB86b-vdW": -31.2, "LDA": -24.0, "HSE06-D3(BJ)": -64.8}, "half_the_change_in_polarisation_pC_per_m": {"r²SCAN+rVV10": 0.241, "rev-vdW-DF2": 0.142, "optB86b-vdW": 0.138, "LDA": 0.106, "HSE06-D3(BJ)": 0.287}, "methods_agree_on_that_change's_sign": "yes"}, "r²SCAN+rVV10_along_the_long_diagonal": {"shift_from_the_eclipsed_stacking_A": [0.0, 2.233, 3.349], "energy_meV_per_cell": [207.07, 0.0, 41.44], "spacing_A": [3.458, 2.759, 2.878], "potential's_step_mV": [0.0, 27.2, 0.0]}, "r²SCAN+rVV10_structure_in_the_first_hollow": {"cell_A": [[3.3495, -1.9338, 0.0], [3.3495, 1.9338, 0.0], [0.0, 0.0, 30.0]], "fractional_positions": {"S": "0.0000 0.0000 0.2444; 0.3333 0.3333 0.3375; 0.0000 0.0000 0.4540; 0.3333 0.3333 0.5460; 0.6667 0.6667 0.6625; 0.3333 0.3333 0.7556", "In": "0.6667 0.6667 0.2839; 0.3333 0.3333 0.4166; 0.6667 0.6667 0.5834; 0.0000 0.0000 0.7161"}}, "notes_on_the_results": {"doubts": ["A layer's own planes slip into another stacking at these shifts from the eclipsed one, with these energies a cell over the first hollow: in r²SCAN+rVV10 at 1.1 Å (−91 meV) and 2.8 Å (−161 meV); in rev-vdW-DF2 at 1.1 Å (−103 meV) and 2.8 Å (−183 meV); in optB86b-vdW at 1.1 Å (−118 meV) and 2.8 Å (−214 meV); in LDA at 1.1 Å (−115 meV). Holding its mean place shears it, which can set that off. Those points are left out below, and where one lies between the hollows no barrier, stress or wall is given. In the hollows the layers may keep their form only by symmetry.", "In LDA a layer's own planes begin to slip between the hollows, and may give way between the sampled shifts, so no barrier, stress or wall is given."]}, "run_times": ["r²SCAN+rVV10 relaxation in VASP, 3 runs (5 atoms): 184 to 215 s each on 8 vCPUs (AMD EPYC).", "r²SCAN+rVV10 relaxation in VASP, 19 runs (5 to 10 atoms): 323 to 3,161 s each on 16 vCPUs (AMD EPYC, Intel Xeon).", "r²SCAN+rVV10 single point and bands in VASP (10 atoms): 371 s on 16 vCPUs (AMD EPYC).", "r²SCAN+rVV10 single points in VASP (10 atoms): 1,654 s on 16 vCPUs (AMD EPYC).", "rev-vdW-DF2 relaxation in VASP, 6 runs (5 to 10 atoms): 113 to 296 s each on 8 vCPUs (AMD EPYC, Intel Xeon).", "rev-vdW-DF2 relaxation in VASP, 6 runs (10 atoms): 257 to 1,884 s each on 16 vCPUs (AMD EPYC, Intel Xeon).", "rev-vdW-DF2 single point and bands in VASP (10 atoms): 198 s on 16 vCPUs (AMD EPYC).", "rev-vdW-DF2 single point and bands with spin–orbit coupling in VASP (10 atoms): 397 s on 32 vCPUs (AMD EPYC).", "rev-vdW-DF2 single points in VASP (10 atoms): 385 s on 8 vCPUs (AMD EPYC).", "optB86b-vdW relaxation in VASP, 6 runs (5 to 10 atoms): 209 to 359 s each on 8 vCPUs (AMD EPYC, Intel Xeon).", "optB86b-vdW relaxation in VASP, 6 runs (10 atoms): 665 to 1,916 s each on 16 vCPUs (AMD EPYC).", "optB86b-vdW single point and bands in VASP (10 atoms): 178 s on 16 vCPUs (Intel Xeon).", "optB86b-vdW single points in VASP (10 atoms): 493 s on 8 vCPUs (AMD EPYC).", "LDA relaxation in VASP, 6 runs (5 to 10 atoms): 53 to 392 s each on 8 vCPUs (AMD EPYC, Intel Xeon).", "LDA relaxation in VASP, 3 runs (10 atoms): 366 to 1,469 s each on 16 vCPUs (AMD EPYC, Intel Xeon).", "LDA single point and bands in VASP (10 atoms): 148 s on 16 vCPUs (AMD EPYC).", "LDA single points in VASP (10 atoms): 491 s on 8 vCPUs (AMD EPYC).", "HSE06-D3(BJ) single point in VASP, 3 runs (10 atoms): 659 to 2,014 s each on 32 vCPUs (AMD EPYC).", "r²SCAN+rVV10 single points with spin in VASP (10 atoms): 1,440 s on 16 vCPUs (AMD EPYC).", "r²SCAN+rVV10 single points of the layers, together and alone, in VASP (10 atoms): 258 s on 16 vCPUs (AMD EPYC)."]}